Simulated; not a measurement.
{"formula": "Mg7Ga2Al2", "space_group": "P-1", "property": "Bader charges", "method": {"name": "r²SCAN, with Bader's analysis of the density", "program": "our DFT code", "known_error": "In our tests on over 100 crystals, our DFT code's and VASP's mean charges of an element differed by 0.01 e in the median, and by about 0.3 e at most, in perchlorates, where our DFT code's match a calculation with all the electrons."}, "notes": ["Sites are numbered by element in the order of the structure's list, and are given only where an element's atoms differ by 0.05 e or more.", "A Bader charge is not an oxidation state: in a salt it's usually smaller, and in an alloy it also counts how the atoms share the space.", "Our own script averages the atoms' charges, and gives any maximum of the density on a bond between two like atoms of a non-metal or metalloid to those atoms.", "Electrons between the atoms, as in an electride, count as an atom's unless the density has a maximum there."], "structure": {"cell": {"a": 5.685, "b": 6.253, "c": 7.074, "alpha": 92.61, "beta": 101.85, "gamma": 110.78}, "sites": [["Mg", "1a", 0, 0, 0], ["Mg", "2i", 0.1225, 0.6503, 0.3599], ["Mg", "2i", 0.421, 0.979, 0.7486], ["Mg", "2i", 0.4724, 0.5057, 0.7502], ["Ga", "2i", 0.2106, 0.6541, 0.9819], ["Al", "2i", 0.1644, 0.1546, 0.4181]], "relaxed_in": "r²SCAN", "starting_structure": "a calculated one from the Alexandria database"}, "values": {"mean_charges_e": {"Mg": 1.39, "Ga": -2.48, "Al": -2.39}, "charges_of_unlike_sites_e": {"Mg1": 1.39, "Mg2": 1.35, "Mg3": 1.43, "Mg4": 1.39}, "mean_basin_volumes_Å3": {"Mg": 8.5, "Ga": 40.9, "Al": 43.2}}, "ground_state": {"method": "r²SCAN", "program": "our DFT code", "energy_above_hull_meV_per_atom": 84, "magnetic_order": "none"}, "run_times": {"this_property": ["Our DFT code, r²SCAN single point with Bader charges (11 atoms, 420 k-points): 32 s on 16 vCPUs (Intel Xeon)."]}}